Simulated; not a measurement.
{"formula": "C18H11ClN2S", "space_group": "P-1", "property": "effective masses", "method": {"name": "r²SCAN+rVV10 without spin–orbit coupling or phonons, as the bare bands' conductivity masses, averaged over each edge's carriers at 300 K", "program": "The DFT code and BoltzTraP2 26.3.1"}, "notes": ["A carrier's mass is the harmonic mean over directions.", "The distance to the next band is the least at one k-point, among the states within 0.1 eV of the edge.", "A density-of-states mass gives the effective density of states at 300 K, and can lie under the conductivity mass where a band isn't parabolic.", "Values are capped at 50 mₑ. A heavier mass is only rough, and the interpolation's noise can make it far too light.", "Coordinates of k are in the reciprocal axes of the conventional cell.", "The remaining notes are on the crystal's structure and ground state.", "In a crystal of molecules, the gap in r²SCAN+rVV10 was typically 35 to 45% narrower than by G₀W₀ in our tests."], "values": {"electron_mass_mₑ": 8.3, "electron_masses_by_direction_mₑ": {"at 22° from the normal to the bc plane": 3.6, "at 19° from b": 14, "at 6° from the normal to the ab plane": "over 50"}, "electron_density_of_states_mass_mₑ": 6.2, "effective_density_of_conduction_states_at_300_K_per_cm3": 3.9e+20, "conduction_bottom_at": "zone-boundary point k = (0.5, −0.5, 0)", "distance_to_the_next_conduction_band_eV": 0.21, "hole_mass_mₑ": 17, "hole_masses_by_direction_mₑ": {"at 3° from b": 6.8, "at 9° from [101]": 40, "at 17° from [10−1]": "over 50"}, "hole_density_of_states_mass_mₑ": 11, "effective_density_of_valence_states_at_300_K_per_cm3": 8.6e+20, "valence_top_at": "near k = (0.22, 0, −0.22)", "distance_to_the_next_valence_band_eV": 0.05}, "structure": {"cell": {"a": 7.434, "b": 8.7, "c": 11.477, "alpha": 91.28, "beta": 102.82, "gamma": 99.39}, "sites": [["C", "2i", 0.0024, 0.0816, 0.1537], ["C", "2i", 0.0472, 0.6865, 0.7459], ["C", "2i", 0.0721, 0.2155, 0.2293], ["C", "2i", 0.0778, 0.6767, 0.087], ["C", "2i", 0.0809, 0.7399, 0.3269], ["C", "2i", 0.0877, 0.3308, 0.8748], ["C", "2i", 0.0884, 0.3002, 0.7558], ["C", "2i", 0.1881, 0.9532, 0.8988], ["C", "2i", 0.2372, 0.7216, 0.7996], ["C", "2i", 0.2463, 0.7186, 0.1704], ["C", "2i", 0.2503, 0.7508, 0.2911], ["C", "2i", 0.2553, 0.0558, 0.573], ["C", "2i", 0.3074, 0.8542, 0.8765], ["C", "2i", 0.3524, 0.2061, 0.431], ["C", "2i", 0.3466, 0.6158, 0.5246], ["C", "2i", 0.4265, 0.0962, 0.6538], ["C", "2i", 0.4313, 0.7982, 0.3767], ["C", "2i", 0.4714, 0.7386, 0.4906], ["H", "2i", -0.008, 0.584, 0.6854], ["H", "2i", 0.075, 0.6505, -0.0061], ["H", "2i", 0.0793, 0.7648, 0.4196], ["H", "2i", 0.0963, 0.0053, 0.1364], ["H", "2i", 0.1409, 0.9776, 0.5969], ["H", "2i", 0.2189, 0.3092, 0.7274], ["H", "2i", 0.2422, 0.0575, 0.9576], ["H", "2i", 0.3295, 0.6446, 0.7814], ["H", "2i", 0.3764, 0.7228, 0.1415], ["H", "2i", 0.4558, 0.8799, 0.9184], ["H", "2i", 0.4499, 0.045, 0.7396], ["N", "2i", 0.2185, 0.1075, 0.4627], ["N", "2i", 0.2509, 0.5114, 0.553], ["S", "2i", 0.3167, 0.2719, 0.2851], ["Cl", "2i", 0.3004, 0.3809, 0.9783]], "relaxed_in": "r²SCAN+rVV10", "starting_structure": "a measured one from the Crystallography Open Database"}, "ground_state": {"method": "r²SCAN+rVV10", "program": "dft", "energy_above_hull_meV_per_atom": 284, "magnetic_order": "none"}, "notes_on_the_results": {"notes": ["Electrons, whose edge lies at the zone-boundary point k = (0.5, −0.5, 0): 3.64 mₑ at 22° from the normal to the bc plane, 13.8 at 19° from b and 74 at 6° from the normal to the ab plane, with a harmonic mean of 8.33. Their density-of-states mass, with all bands and valleys, is 6.18 mₑ. At the edge's own wavevector, the next band lies 0.33 eV higher. Among the states within 0.1 eV of the edge, that vertical distance falls to about 0.21 eV.", "Holes, whose edge lies at a point near k = (0.22, 0, −0.22): 6.77 mₑ at 3° from b, 39.5 at 9° from [101] and 140 at 17° from [10−1], with a harmonic mean of 16.7. Their density-of-states mass, with all bands and valleys, is 10.6 mₑ. At the edge's own wavevector, the next band lies 0.14 eV lower. Among the states within 0.1 eV of the edge, that vertical distance falls to about 0.05 eV.", "The remaining notes are on the crystal's structure and ground state.", "Its volume ends 6% smaller than in the measured structure from which it began. The calculation leaves out thermal and zero-point expansion."], "on_the_method": {"known_error": "We have no test on crystals of molecules or on bands as narrow as its electrons' and holes', whose masses depend strongly on the functional, and whose real carriers often hop as small polarons."}}, "run_times": {"this_property": ["r²SCAN+rVV10 single point with band energies, 5 runs (66 atoms, 12 k-points): from 8 s (bands at 1 k-point) to 2.1 min (bands at 320 k-points) on 16 vCPUs (Intel Xeon), summing to 5.4 min.", "BoltzTraP2, band interpolation and Boltzmann transport (66 atoms, 5 bands, 265 irreducible k-points): 4 s on 4 vCPUs (AMD EPYC).", "Together these used 87 vCPU-minutes."]}}